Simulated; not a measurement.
{"formula": "AcPSe", "space_group": "I4mm", "property": "spin–orbit splittings at the band edges", "method": {"name": "r²SCAN with spin–orbit coupling", "program": "dft", "known_error": "In our tests on 11 semiconductors with no atom heavier than tellurium, r²SCAN's split-off energies were typically 5% under the measured ones (in Carrier and Wei, arXiv:cond-mat/0403409), while its gaps are usually too narrow, and its spin splittings have had only one test against measurement (Sakano et al., arXiv:1205.3005)."}, "notes": ["The bands, and so the gap, were made self-consistent with spin–orbit coupling, with no atom moved.", "Coordinates of k are in the reciprocal axes of the conventional cell."], "caution": "Some of these results are doubtful; see the notes after them.", "structure": {"cell": {"a": 6.053, "c": 17.831}, "sites": [["Ac", "2a", 0, 0, 0], ["Ac", "2a", 0, 0, 0.474], ["Ac", "4b", 0, 0.5, 0.2102], ["P", "8c", 0.187, 0.187, 0.8493], ["Se", "2a", 0, 0, 0.1756], ["Se", "2a", 0, 0, 0.6558], ["Se", "4b", 0, 0.5, 0.0314]], "relaxed_in": "r²SCAN+rVV10", "starting_structure": "a guess, made by putting other elements into another crystal's structure, and relaxing or resizing it with learned potentials"}, "values": {"r²SCAN_gap_without_the_coupling_eV": 0.18, "r²SCAN_gap_with_the_coupling_eV": 0.18, "valence_top_at": "near k = (0.48, 0.48, 0)", "conduction_bottom_at": "near k = (0.51, 0, 0.01)", "valence_spin_splitting_meV": 7, "valence_spin_splitting_coefficient_α_eV_Å": 0.15, "conduction_spin_splitting_meV": 9}, "ground_state": {"method": "r²SCAN+rVV10", "program": "dft", "energy_above_hull_meV_per_atom": 10, "magnetic_order": "none"}, "notes_on_the_results": {"notes": ["r²SCAN's gap with the coupling, 0.18 eV, is well under HSE06's with spin–orbit coupling, 0.62, which can make the spin splittings many times too large.", "Without the coupling, neither edge is a threefold level that lies clear of the other bands, so no split-off energy is given.", "Spins at the valence edge: the band's two branches lie 6.7 meV apart. The edge lies 0.023 Å⁻¹ from the zone-boundary point k = (0.5, 0.5, 0), where time reversal makes them meet, and 1.8 meV higher than the band there. Near that point they part by 2αk, with a linear coefficient α of 0.15 eV Å along [1 1 0] and next to nothing across it. The spins keep mostly to one axis, along [1 −1 0]. Their component along it makes up 100% of their squared length, with each direction of k weighted by its splitting squared. The points that are equivalent to it, or nearly, have other axes, and over them all the share is 50%. Rashba's pattern makes up 53% of the spins' squared length, with the same weights.", "Spins at the conduction edge: the band's two branches lie 9.0 meV apart. The edge lies 0.174 Å⁻¹ from the zone-boundary point k = (0.5, 0, 0.5), where time reversal makes them meet, and 10 meV lower than the band there. That is more than the splitting, so the edge has been moved by something else, and no linear coefficient describes it. Close to that point the band's branches part by 2αk, with α of 0.09 eV Å along [0 1 0], 0.05 roughly along [3 0 −1], and next to nothing at right angles to both, which doesn't count as the edge's.", "The remaining notes are on the crystal's structure and ground state.", "The crystal lies 10 meV per atom above another structure of this formula, one from Alexandria in space group Pnma.", "In r²SCAN+rVV10, a gap as narrow as this crystal's is often half the real one, or less."]}, "run_times": {"this_property": ["r²SCAN single point, 2 runs (12 atoms): 23 s (32 k-points) and 35 s (147 k-points) on 4 vCPUs (Intel Xeon).", "r²SCAN single point with band energies (12 atoms, 75 k-points, bands at 60 k-points): 30 s on 16 vCPUs (Intel Xeon).", "r²SCAN single point with band energies, 2 runs (12 atoms, 75 k-points): 52 s (bands at 15 k-points) and 66 s (bands at 28 k-points) on 4 vCPUs (Intel Xeon).", "r²SCAN+SOC single point with band energies (12 atoms, 75 k-points, with a search for the band edges over many further k-points): 6.4 min on 16 vCPUs (Intel Xeon).", "Together these used 2.0 vCPU-hours."]}}